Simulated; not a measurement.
{"formula": "BaV13O18", "space_group": "P1", "property": "band gap", "method": {"name": "HSE06, without phonons or spin–orbit coupling", "program": "dft", "known_error": "In our tests on seven magnetic oxides of Ti or V, HSE06's gap was 0.9 to 2.2 eV wider than the measured one."}, "notes": ["The least direct gap is taken within one spin.", "HSE06's band edges were sought on its k-mesh, at points where the ground state's bands lie at or near their edges, and where its own levels pointed to a narrower gap. So a place that symmetry doesn't fix is usually taken from those bands, and is only rough.", "HSE06 can hold up moments and open a false gap in a compound that is really a metal, as many with one d electron or a mixed valence are.", "Coordinates of k are in the reciprocal axes of the conventional cell.", "The remaining notes are on the crystal's structure and ground state.", "r²SCAN+U can choose the wrong magnetic order, or give one to a crystal that really has none.", "With a U, an order of the d orbitals can distort a crystal far more than it really does."], "caution": "The crystal's structure or ground state is in some doubt; see the notes after the results.", "values": {"band_gap_eV": 1.43, "gap_type": "indirect", "valence_top_at": "near k = (0.02, −0.48, 0.36)", "conduction_bottom_at": "Γ", "least_direct_gap_eV": 1.56, "least_direct_gap_at": "zone-boundary point k = (0, 0.5, −0.5)", "sizes_of_the_largest_moments_within_atomic_spheres_μB": {"V": 1.98}}, "structure": {"cell": {"a": 7.205, "b": 7.786, "c": 7.819, "alpha": 110.62, "beta": 107.99, "gamma": 107.72}, "sites": [["Ba", "1a", 0, 0, 0], ["V", "1a", 0.0744, 0.5134, 0.1891], ["V", "1a", 0.1263, 0.19, 0.6779], ["V", "1a", 0.2405, 0.5766, 0.6335], ["V", "1a", 0.3342, 0.9506, 0.573], ["V", "1a", 0.4002, 0.6309, 0.0528], ["V", "1a", 0.4379, 0.3215, 0.5112], ["V", "1a", 0.4988, 0.0067, 0.9941], ["V", "1a", 0.5608, 0.6785, 0.4842], ["V", "1a", 0.6001, 0.3535, 0.9405], ["V", "1a", 0.6676, 0.0575, 0.4292], ["V", "1a", 0.7667, 0.4245, 0.3627], ["V", "1a", 0.8732, 0.802, 0.3085], ["V", "1a", 0.9227, 0.4863, 0.8046], ["O", "1a", 0.0508, 0.669, 0.4512], ["O", "1a", 0.114, 0.3774, 0.9379], ["O", "1a", 0.1626, 0.0625, 0.4214], ["O", "1a", 0.2259, 0.7314, 0.8948], ["O", "1a", 0.2605, 0.4352, 0.3748], ["O", "1a", 0.3096, 0.0967, 0.835], ["O", "1a", 0.3832, 0.7844, 0.3257], ["O", "1a", 0.4084, 0.4561, 0.7835], ["O", "1a", 0.499, 0.8293, 0.7221], ["O", "1a", 0.5027, 0.1727, 0.2737], ["O", "1a", 0.5881, 0.5374, 0.2092], ["O", "1a", 0.6195, 0.2157, 0.667], ["O", "1a", 0.665, 0.8994, 0.1631], ["O", "1a", 0.742, 0.5654, 0.6185], ["O", "1a", 0.7855, 0.2624, 0.1064], ["O", "1a", 0.8269, 0.9375, 0.566], ["O", "1a", 0.8819, 0.6208, 0.0478], ["O", "1a", 0.9561, 0.3322, 0.5469]], "relaxed_in": "r²SCAN+U (U = 1 eV on V)", "starting_structure": "a measured one from the Crystallography Open Database"}, "ground_state": {"method": "r²SCAN+U", "program": "dft", "energy_above_hull_meV_per_atom": 2, "band_gap_eV": 0.62, "magnetic_order": "ferrimagnetic", "kind_of_order_is_decided_in_this_method": false}, "notes_on_the_results": {"notes": ["Both edges belong to the majority spin.", "The remaining notes are on the crystal's structure and ground state.", "Its volume ends 7% larger than in the measured structure from which it began, which is beyond the usual error.", "The crystal's relaxation began in space group R-3 with 32 atoms in the primitive cell, and didn't keep that symmetry.", "The magnetic order is undecided, since the runs disagree on how the lowest states rank."]}, "run_times": {"this_property": ["HSE06 single point with band energies (32 atoms, 3×3×3 k-mesh, bands at 4 k-points, spin-polarised): 29 min on 16 vCPUs (Intel Xeon)."]}}